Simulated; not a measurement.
{"series": "Ions by the loss of NCO from In(NCO)ₙ, in the gas", "what_changes": "the number of NCO ligands, n", "about": "These values are gathered from the members' own records, and the series may have further members that aren't given here. A pair of members is compared in the methods that have both. The methods disagree on it if two put it in opposite orders, each by more than any stated margin, and it's otherwise too close to tell if one is within that margin. Signs are counted likewise. A percentage is null where the mean size is within the margin. Agreement between methods doesn't show that they're right.", "quantities": [{"quantity": "the threshold at 0 K of dissociative attachment, with the electron on what is lost, in eV", "methods_and_checks": ["A threshold is the least energy that an electron has to bring for the parts at rest, with no barrier or resonance calculated, and a negative one means that the step gives out energy. Single points in PySCF, in a triple-zeta basis with diffuse functions (quadruple zeta for CCSD(T)), on ωB97X-D3(BJ) structures, with a shared spin–orbit shift and, unless the value is vertical, zero-point energy. A member may never have been made. Each ion has the lowest form that any start reached. Other isomers weren't searched for, and may lie lower. Thresholds of attachment aren't checked against measurements."], "members": [{"member": "e⁻ + In(NCO) → In + NCO⁻", "ωB97M-V": 0.65, "PBE0-D3(BJ)": 0.71, "r²SCAN-D4": 0.75, "B2GP-PLYP-D3(BJ)": 0.73, "CCSD(T)": 0.61}, {"member": "e⁻ + In(NCO)2 → In(NCO) + NCO⁻", "ωB97M-V": -1.79, "PBE0-D3(BJ)": -1.65, "r²SCAN-D4": -1.53, "B2GP-PLYP-D3(BJ)": -1.84, "CCSD(T)": -1.9}, {"member": "e⁻ + In(NCO)3 → In(NCO)2 + NCO⁻", "ωB97M-V": 0.05, "PBE0-D3(BJ)": 0.02, "r²SCAN-D4": -0.05, "B2GP-PLYP-D3(BJ)": 0.02}], "agreement": {"margin": 0.05, "all methods": {"on_each_member's_sign": {"agree": 2, "disagree": 0, "too_close_to_tell": 1}, "on_each_pair's_order": {"agree": 3, "disagree": 0}}, "PBE0-D3(BJ) against ωB97M-V": {"on_each_member's_sign": {"agree": 2, "disagree": 0, "too_close_to_tell": 1}, "on_each_pair's_order": {"agree": 3, "disagree": 0}, "mean_difference": 0.0567, "mean_absolute_difference_as_percent_of_the_mean_size": 9.2, "mean_absolute_difference_in_changes_between_members_as_percent_of_their_mean_size": 7.0}, "r²SCAN-D4 against ωB97M-V": {"on_each_member's_sign": {"agree": 2, "disagree": 0, "too_close_to_tell": 1}, "on_each_pair's_order": {"agree": 3, "disagree": 0}, "mean_difference": 0.0867, "mean_absolute_difference_as_percent_of_the_mean_size": 18.5, "mean_absolute_difference_in_changes_between_members_as_percent_of_their_mean_size": 14.8}, "B2GP-PLYP-D3(BJ) against ωB97M-V": {"on_each_member's_sign": {"agree": 2, "disagree": 0, "too_close_to_tell": 1}, "on_each_pair's_order": {"agree": 3, "disagree": 0}, "mean_difference": 0.0, "mean_absolute_difference_as_percent_of_the_mean_size": 6.4, "mean_absolute_difference_in_changes_between_members_as_percent_of_their_mean_size": 5.3}, "CCSD(T) against ωB97M-V": {"on_each_member's_sign": {"agree": 2, "disagree": 0}, "on_each_pair's_order": {"agree": 1, "disagree": 0}, "mean_difference": -0.075, "mean_absolute_difference_as_percent_of_the_mean_size": 6.1, "mean_absolute_difference_in_changes_between_members_as_percent_of_their_mean_size": 2.9}}}, {"quantity": "the threshold at 0 K of dissociative ionisation, in eV", "methods_and_checks": ["A threshold is the least energy that an electron has to bring for the parts at rest, with no barrier or resonance calculated, and a negative one means that the step gives out energy. Single points in PySCF, in a triple-zeta basis with diffuse functions (quadruple zeta for CCSD(T)), on ωB97X-D3(BJ) structures, with a shared spin–orbit shift and, unless the value is vertical, zero-point energy. A member may never have been made. Each ion has the lowest form that any start reached. Other isomers weren't searched for, and may lie lower. The check that follows covers only the members that are marked as within it. On 16 measured thresholds of dissociative ionisation (of halomethanes, three hydrides and three carbonyls), ωB97M-V is off by a mean of 0.25 eV (2.1%), which passes the limit of 3% that was set beforehand, as do its trends."], "members": [{"member": "e⁻ + In(NCO) → In⁺ + NCO + 2 e⁻", "ωB97M-V": 9.9, "PBE0-D3(BJ)": 9.95, "r²SCAN-D4": 10.01, "B2GP-PLYP-D3(BJ)": 10.06, "CCSD(T)": 9.95}, {"member": "e⁻ + In(NCO)2 → In(NCO)⁺ + NCO + 2 e⁻", "ωB97M-V": 11.0, "PBE0-D3(BJ)": 11.07, "r²SCAN-D4": 11.17, "B2GP-PLYP-D3(BJ)": 11.17, "CCSD(T)": 11.03}, {"member": "e⁻ + In(NCO)3 → In(NCO)2⁺ + NCO + 2 e⁻", "ωB97M-V": 11.62, "PBE0-D3(BJ)": 11.56, "r²SCAN-D4": 11.53, "B2GP-PLYP-D3(BJ)": 11.75}], "agreement": {"margin": 0.05, "all methods": {"on_each_member's_sign": {"agree": 3, "disagree": 0}, "on_each_pair's_order": {"agree": 3, "disagree": 0}}, "PBE0-D3(BJ) against ωB97M-V": {"on_each_member's_sign": {"agree": 3, "disagree": 0}, "on_each_pair's_order": {"agree": 3, "disagree": 0}, "mean_difference": 0.02, "mean_absolute_difference_as_percent_of_the_mean_size": 0.6, "mean_absolute_difference_in_changes_between_members_as_percent_of_their_mean_size": 7.6}, "r²SCAN-D4 against ωB97M-V": {"on_each_member's_sign": {"agree": 3, "disagree": 0}, "on_each_pair's_order": {"agree": 3, "disagree": 0}, "mean_difference": 0.0633, "mean_absolute_difference_as_percent_of_the_mean_size": 1.1, "mean_absolute_difference_in_changes_between_members_as_percent_of_their_mean_size": 15.1}, "B2GP-PLYP-D3(BJ) against ωB97M-V": {"on_each_member's_sign": {"agree": 3, "disagree": 0}, "on_each_pair's_order": {"agree": 3, "disagree": 0}, "mean_difference": 0.153, "mean_absolute_difference_as_percent_of_the_mean_size": 1.4, "mean_absolute_difference_in_changes_between_members_as_percent_of_their_mean_size": 2.3}, "CCSD(T) against ωB97M-V": {"on_each_member's_sign": {"agree": 2, "disagree": 0}, "on_each_pair's_order": {"agree": 1, "disagree": 0}, "mean_difference": 0.04, "mean_absolute_difference_as_percent_of_the_mean_size": 0.4, "mean_absolute_difference_in_changes_between_members_as_percent_of_their_mean_size": 1.8}}}, {"quantity": "the threshold at 0 K of dissociative attachment, with the electron on what remains, in eV", "methods_and_checks": ["A threshold is the least energy that an electron has to bring for the parts at rest, with no barrier or resonance calculated, and a negative one means that the step gives out energy. Single points in PySCF, in a triple-zeta basis with diffuse functions (quadruple zeta for CCSD(T)), on ωB97X-D3(BJ) structures, with a shared spin–orbit shift and, unless the value is vertical, zero-point energy. A member may never have been made. Each ion has the lowest form that any start reached. Other isomers weren't searched for, and may lie lower. Thresholds of attachment aren't checked against measurements."], "members": [{"member": "e⁻ + In(NCO) → In⁻ + NCO", "note": "One determinant may give only part of the spin–orbit lowering of the free In⁻, so thresholds that produce it may be too high.", "ωB97M-V": 3.89, "PBE0-D3(BJ)": 3.75, "r²SCAN-D4": 3.65, "B2GP-PLYP-D3(BJ)": 4.1, "CCSD(T)": 3.89}, {"member": "e⁻ + In(NCO)2 → In(NCO)⁻ + NCO", "ωB97M-V": 1.08, "PBE0-D3(BJ)": 1.1, "r²SCAN-D4": 1.11, "B2GP-PLYP-D3(BJ)": 1.17, "CCSD(T)": 1.04}, {"member": "e⁻ + In(NCO)3 → In(NCO)2⁻ + NCO", "ωB97M-V": -0.02, "PBE0-D3(BJ)": 0.0, "r²SCAN-D4": -0.09, "B2GP-PLYP-D3(BJ)": 0.01}], "agreement": {"margin": 0.05, "all methods": {"on_each_member's_sign": {"agree": 2, "disagree": 0, "too_close_to_tell": 1}, "on_each_pair's_order": {"agree": 3, "disagree": 0}}, "PBE0-D3(BJ) against ωB97M-V": {"on_each_member's_sign": {"agree": 2, "disagree": 0, "too_close_to_tell": 1}, "on_each_pair's_order": {"agree": 3, "disagree": 0}, "mean_difference": -0.0333, "mean_absolute_difference_as_percent_of_the_mean_size": 3.6, "mean_absolute_difference_in_changes_between_members_as_percent_of_their_mean_size": 4.1}, "r²SCAN-D4 against ωB97M-V": {"on_each_member's_sign": {"agree": 2, "disagree": 0, "too_close_to_tell": 1}, "on_each_pair's_order": {"agree": 3, "disagree": 0}, "mean_difference": -0.0933, "mean_absolute_difference_as_percent_of_the_mean_size": 6.8, "mean_absolute_difference_in_changes_between_members_as_percent_of_their_mean_size": 6.9}, "B2GP-PLYP-D3(BJ) against ωB97M-V": {"on_each_member's_sign": {"agree": 2, "disagree": 0, "too_close_to_tell": 1}, "on_each_pair's_order": {"agree": 3, "disagree": 0}, "mean_difference": 0.11, "mean_absolute_difference_as_percent_of_the_mean_size": 6.6, "mean_absolute_difference_in_changes_between_members_as_percent_of_their_mean_size": 4.6}, "CCSD(T) against ωB97M-V": {"on_each_member's_sign": {"agree": 2, "disagree": 0}, "on_each_pair's_order": {"agree": 1, "disagree": 0}, "mean_difference": -0.02, "mean_absolute_difference_as_percent_of_the_mean_size": 0.8, "mean_absolute_difference_in_changes_between_members_as_percent_of_their_mean_size": 1.4}}}]}